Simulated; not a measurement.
{"formula": "ZnS", "space_group": "P3m1", "property": "effective masses", "method": {"name": "r²SCAN without spin–orbit coupling or phonons, as the bare bands' conductivity masses, averaged over each edge's carriers at 300 K", "program": "The DFT code and BoltzTraP2 26.3.1", "known_error": "In our tests against HSE06 with spin–orbit coupling, r²SCAN's mean masses were 8% off for the electrons of 12 semiconductors and 13% off for the holes of nine, which were mostly too light."}, "notes": ["A carrier's mass is the harmonic mean over directions.", "The distance to the next band is the least at one k-point, among the states within 0.1 eV of the edge.", "Spin–orbit coupling splits a degenerate valence top, and can make the holes' density-of-states mass lighter.", "The remaining notes are on the crystal's structure and ground state.", "The gap in r²SCAN is typically 20 to 30% too narrow, by our tests."], "values": {"electron_mass_mₑ": 0.2, "electron_masses_by_direction_mₑ": {"in the ab plane": 0.21, "along c": 0.2}, "electron_density_of_states_mass_mₑ": 0.2, "effective_density_of_conduction_states_at_300_K_per_cm3": 2.3e+18, "conduction_bottom_at": "Γ", "distance_to_the_next_conduction_band_eV": 0.0, "hole_mass_mₑ": 1.2, "hole_masses_by_direction_mₑ": {"in the ab plane": 1.1, "along c": 1.7}, "hole_density_of_states_mass_mₑ": 1.9, "effective_density_of_valence_states_at_300_K_per_cm3": 6.6e+19, "valence_top_at": "Γ", "distance_to_the_next_valence_band_eV": 0.0}, "measured": ["Measured on ZnS (phase not stated): electron mass 0.27 m_e (300 K, zincblende and wurtzite not distinguished).", "Measured on ZnS (wurtzite, P63mc): electron mass 0.28 m_e (in the basal plane).", "Measured on ZnS (wurtzite, P63mc): electron mass 0.28 m_e (along c).", "Measured on ZnS (hexagonal (C6v)): electron mass 0.28 m_e (single crystal).", "Measured on ZnS (phase not stated): hole mass 0.57 m_e (weighted average).", "Measured on ZnS (P63mc): hole mass 0.49 m_e (in the basal plane, top).", "Measured on ZnS (P63mc): hole mass 1.4 m_e (along c, top).", "Measured on ZnS (phase not stated): hole mass 0.57 m_e (average weighted mass).", "Measured on ZnS (wurtzite, P63mc): hole mass 0.48 m_e (in the basal plane, A valence band).", "Measured on ZnS (wurtzite, P63mc): hole mass 1.4 m_e (along c, A valence band).", "Measured on ZnS (α, P63mc): hole mass 0.5 m_e (in the basal plane).", "Measured on ZnS (phase not stated): hole mass 1.4 m_e (along c)."], "structure": {"cell": {"a": 3.81, "c": 56.043}, "sites": [["Zn", "1a", 0, 0, 0], ["Zn", "1a", 0, 0, 0.1112], ["Zn", "1a", 0, 0, 0.2778], ["Zn", "1a", 0, 0, 0.389], ["Zn", "1a", 0, 0, 0.5555], ["Zn", "1a", 0, 0, 0.6667], ["Zn", "1a", 0, 0, 0.8334], ["Zn", "1b", "1/3", "2/3", 0.0556], ["Zn", "1b", "1/3", "2/3", 0.2222], ["Zn", "1b", "1/3", "2/3", 0.4445], ["Zn", "1b", "1/3", "2/3", 0.6111], ["Zn", "1b", "1/3", "2/3", 0.7778], ["Zn", "1b", "1/3", "2/3", 0.889], ["Zn", "1c", "2/3", "1/3", 0.1667], ["Zn", "1c", "2/3", "1/3", 0.3334], ["Zn", "1c", "2/3", "1/3", 0.5], ["Zn", "1c", "2/3", "1/3", 0.7222], ["Zn", "1c", "2/3", "1/3", 0.9445], ["S", "1a", 0, 0, 0.0416], ["S", "1a", 0, 0, 0.1528], ["S", "1a", 0, 0, 0.3194], ["S", "1a", 0, 0, 0.4306], ["S", "1a", 0, 0, 0.5972], ["S", "1a", 0, 0, 0.7084], ["S", "1a", 0, 0, 0.8751], ["S", "1b", "1/3", "2/3", 0.0973], ["S", "1b", "1/3", "2/3", 0.2639], ["S", "1b", "1/3", "2/3", 0.4861], ["S", "1b", "1/3", "2/3", 0.6528], ["S", "1b", "1/3", "2/3", 0.8194], ["S", "1b", "1/3", "2/3", 0.9306], ["S", "1c", "2/3", "1/3", 0.2084], ["S", "1c", "2/3", "1/3", 0.3751], ["S", "1c", "2/3", "1/3", 0.5416], ["S", "1c", "2/3", "1/3", 0.7639], ["S", "1c", "2/3", "1/3", 0.9861]], "relaxed_in": "r²SCAN", "starting_structure": "a calculated one from the Materials Project"}, "ground_state": {"method": "r²SCAN", "program": "dft", "energy_above_hull_meV_per_atom": 0, "magnetic_order": "none"}, "notes_on_the_results": {"notes": ["Two bands meet at the valence top, to within 5 meV."]}, "run_times": {"this_property": ["r²SCAN single point with band energies, 8 runs (36 atoms, 36 k-points): from 18 s (bands at 16 k-points) to 2.4 min (bands at 160 k-points) on 16 vCPUs (AMD EPYC), summing to 11 min.", "BoltzTraP2, band interpolation and Boltzmann transport (36 atoms, 26 bands, 179 irreducible k-points): 22 s on 4 vCPUs (AMD EPYC).", "Together these used 3.0 vCPU-hours."]}}